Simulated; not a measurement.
{"formula": "CuAgAu3", "space_group": "C2/m", "property": "electric field gradients and quadrupole couplings", "method": {"name": "r²SCAN", "program": "dft", "known_error": "These runs use's own PAW data, which differ from the ground state's."}, "notes": ["The gradients are for atoms at rest. Vzz is the tensor's principal value of largest size. A coupling is the size of eQVzz/h, for the isotope's tabulated quadrupole moment Q (Stone, IAEA, INDC(NDS)-0833, 2021). A site's number counts its element's sites in the structure's order.", "Spin–orbit coupling is left out, which can move the gradients at and beside Au. In our tests it moved some heavy elements' by next to nothing, and Bi's in Bi₂Se₃ by over half."], "caution": "Some of these results are doubtful; see the notes after them.", "structure": {"cell": {"a": 17.265, "b": 2.821, "c": 7.264, "beta": 110.52}, "sites": [["Cu", "4i", 0.1126, 0, 0.4791], ["Ag", "4i", 0.1748, 0, 0.9032], ["Au", "4i", 0.2481, 0, 0.328], ["Au", "4i", 0.4097, 0, 0.872], ["Au", "4i", 0.4706, 0, 0.3003]], "relaxed_in": "r²SCAN", "starting_structure": "a calculated one from the Alexandria database"}, "values": {"sites": {"Cu": {"Vzz_1e21_V_per_m2": -1.03, "asymmetry": 0.23, "isotope": "63Cu", "quadrupole_coupling_size_MHz": 5.48, "highest_NQR_line_MHz": 2.77}, "Ag": {"Vzz_1e21_V_per_m2": -1.85, "asymmetry": 0.35}, "Au1": {"Vzz_1e21_V_per_m2": -5.68, "asymmetry": 0.59, "Vzz_axis": "along b (towards a neighbouring Au)", "isotope": "197Au", "quadrupole_coupling_size_MHz": 75.1, "highest_NQR_line_MHz": 39.7}, "Au2": {"Vzz_1e21_V_per_m2": 4.94, "asymmetry": 0.11, "Vzz_axis": "at 73° to its shortest bond (to Au)", "isotope": "197Au", "quadrupole_coupling_size_MHz": 65.4, "highest_NQR_line_MHz": 32.8}, "Au3": {"Vzz_1e21_V_per_m2": 2.18, "asymmetry": 0.72, "Vzz_axis": "at 84° to its shortest bond (to Au)", "isotope": "197Au", "quadrupole_coupling_size_MHz": 28.8, "highest_NQR_line_MHz": 15.6}}}, "ground_state": {"method": "r²SCAN", "program": "dft", "energy_above_hull_meV_per_atom": 55, "magnetic_order": "none"}, "notes_on_the_results": {"notes": ["By Löwdin's projections in the DFT code, Au1's d orbitals hold 9.78 electrons, and dxy + dx²−y² − (dxz + dyz)/2 − dz² is +0.02, with z along the axis of Vzz; Au2's d orbitals hold 9.78 electrons, and dxy + dx²−y² − (dxz + dyz)/2 − dz² is −0.02, with z along the axis of Vzz; Au3's d orbitals hold 9.77 electrons, and dxy + dx²−y² − (dxz + dyz)/2 − dz² is −0.01, with z along the axis of Vzz. These counts move charge from anions to cations, so they compare only between sites with like neighbours, and to about 0.03 electron. A positive imbalance makes Vzz more positive, but uneven p orbitals, which aren't counted, often outweigh it.", "The gradient at Au1, Au2 and Au3 is less sure than the known error says. Those of linear gold(I) were 11 to 38% too small, and those of square-planar gold(III) up to 1.9 mm/s off, most of all where the measured one is near zero.", "At Cu and Ag, a coarser mesh of k-points may change the gradient by up to a quarter, or by 0.04 × 10²¹ V/m² where it is small.", "The remaining notes are on the crystal's structure and ground state.", "The crystal's relaxation moved far from the starting structure."]}, "run_times": {"this_property": ["r²SCAN single point with electric field gradients (10 atoms, 2,560 k-points): 1.9 min on 16 vCPUs (Intel Xeon).", "r²SCAN single point with electric field gradients on a coarser k-mesh as a check (10 atoms, 1,296 k-points): 77 s on 16 vCPUs (Intel Xeon).", "r²SCAN single point (10 atoms, 648 k-points): 36 s on 16 vCPUs (Intel Xeon).", "Together these used 60 vCPU-minutes."]}}